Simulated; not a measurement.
{"formula": "Pt5SnGe", "space_group": "P4/mmm", "property": "band gap", "method": {"name": "HSE06, without phonons or spin–orbit coupling, but for the values that name the coupling", "program": "dft", "known_error": "In our tests HSE06 closed several narrow gaps, of up to 0.3 eV, and an optical one of 0.75 eV. A zero can also be false where the real crystal has a lower symmetry."}, "structure": {"cell": {"a": 4.016, "c": 7.106}, "sites": [["Pt", "1a", 0, 0, 0], ["Pt", "4i", 0, 0.5, 0.2858], ["Sn", "1c", 0.5, 0.5, 0], ["Ge", "1b", 0, 0, 0.5]], "relaxed_in": "r²SCAN", "starting_structure": "a calculated one from the Alexandria database"}, "values": {"band_gap_eV": 0.0, "band_gap_with_spin_orbit_eV": 0.0}, "ground_state": {"method": "r²SCAN", "program": "dft", "energy_above_hull_meV_per_atom": 0, "band_gap_eV": 0.0, "band_gap_with_spin_orbit_eV": 0.0, "magnetic_order": "none"}, "notes_on_the_results": {"notes": ["When HSE06 is made self-consistent with spin–orbit coupling, there is still no gap."]}, "run_times": {"this_property": ["HSE06 single point with band energies (7 atoms, 128 k-points, bands at 4 k-points): 51 s on 16 vCPUs (AMD EPYC).", "r²SCAN+SOC single point with band energies (7 atoms, 216 k-points, with a search for the band edges over many further k-points): 8 s on 16 vCPUs (AMD EPYC).", "HSE06+SOC single point with band energies (7 atoms, 128 k-points, bands at 4 k-points): 6.0 min on 16 vCPUs (AMD EPYC).", "Together these used 1.9 vCPU-hours."]}}